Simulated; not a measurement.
{"formula": "DyCuS2", "space_group": "Pnma", "property": "lattice thermal conductivity", "of": {"temperature_K": 600}, "method": {"name": "the phonons' Boltzmann equation with three-phonon, four-phonon and isotope scattering, and wave-like tunnelling between branches, on forces from r²SCAN", "program": "Our DFT code, phono3py 4.13 and FourPhonon 1.3, with our own scripts for the force constants", "known_error": "In our tests near 300 K, some in PBEsol, crystals that were too anharmonic for this method or had imaginary modes came out at 0.3 to 4 times the measured value."}, "notes": ["An element's sites are numbered in the order in which the structure lists them.", "Wavevectors q are in the reciprocal axes of the conventional cell.", "Our tests of these vibrations against measurement had no crystal with a partly filled 4f shell in the core.", "The remaining notes are on the crystal's structure and ground state.", "Dy is calculated as trivalent, with its 4f electrons held in the core, so their moment and levels are left out. Its PAW file is pslibrary's, regenerated with an added f projector that was set by agreement with VASP.", "r²SCAN puts Cu's and Ag's filled d levels too high, so such a compound's gap is typically 0.6 to 1.1 eV too narrow, and can close."], "caution": "Some of these results are doubtful; see the notes after them.", "structure": {"cell": {"a": 13.416, "b": 3.94, "c": 6.238}, "sites": [["Dy", "4c", 0.1342, 0.25, 0.0013], ["Cu", "4c", 0.4567, 0.25, 0.124], ["S", "4c", 0.2973, 0.25, 0.2565], ["S", "4c", 0.4607, 0.25, 0.7467]], "relaxed_in": "r²SCAN", "starting_structure": "a measured one from the Crystallography Open Database"}, "values": {"conductivity_W_per_m_K": null}, "ground_state": {"method": "r²SCAN", "program": "our DFT code", "energy_above_hull_meV_per_atom": 0, "magnetic_order_without_4f_moments": "none"}, "notes_on_the_results": {"notes": ["The conductivity isn't settled, since in displacements as large as thermal motion's at 600 K the cubic forces are 31.4% of the harmonic ones, and we trust force constants of the lattice at rest only up to 30%. The fitted force constants give no imaginary phonon.", "Its phonons' widths are on average 12.7% of their frequencies, where we trust this perturbation theory only up to 8%. Without four-phonon scattering, whose calculated rates are unsure once they are so high, the mean width would be 6.3%. The solution itself came to 1.03 W/(m K), as a mean over directions. That and the figures below may be far off, and count as no values. In our tests, crystals that were too anharmonic mostly came out at 0.4 to 0.9 times their measured conductivities, but CuI at 4 times. The force constants were fitted to the forces in 86 randomly displaced supercells, with Born charges found by perturbation theory in our DFT code with r²SCAN.", "By direction, the solution came to 0.98 W/(m K) along a, 1.23 along b and 0.89 along c.", "The heat capacity is 1.97 MJ/(m³ K). In displacements as large as classical thermal motion's, the cubic forces are 31% of the harmonic ones. The strongest bonds set that figure, which says little of a loosely held atom. Over all the modes, most of which carry little heat, the phonons' widths are on average 12.7% of their frequencies, and would be 6.3% without four-phonon scattering. Four-phonon collisions make 27% of the scattering of those that carry the heat.", "Half of the heat is carried by phonons below 36 cm⁻¹, and nine tenths below 82, in a spectrum that reaches 369 and whose widest gap runs from 150 to 194. Half is carried by free paths of over 17 nm, in modes that hold 0.47% of the heat capacity. Half is carried by phonons that are faster than 2.1 km/s, and half by those that live longer than 7.1 ps. These medians follow whichever modes still carry the heat, so more scattering can raise them.", "By frequency, in steps of 20 cm⁻¹ from zero, the shares of the heat are 15, 44, 23, 7, 1, 2, 2 and 0%, with 5% above 160. By branch, counted from the lowest at each wavevector, the first 6 carry 20, 28, 20, 11, 6 and 2%, and the other 42 together 13%.", "These are the 8 modes with the largest shares of the heat on this mesh of 585 wavevectors, each with its number of equivalent wavevectors, its frequency, speed and lifetime, and their joint share: branch 3 at q = (1/5, 0, 0), ×2, 22 cm⁻¹, 4.3 km/s, 28 ps, 4.2%; branch 1 at q = (1/5, 0, 0), ×2, 10 cm⁻¹, 1.9 km/s, 130 ps, 4.0%; branch 2 at q = (0, 1/13, 0), ×2, 14 cm⁻¹, 2.1 km/s, 61 ps, 3.3%; branch 4 at q = (1/5, 0, 1/9), ×4, 37 cm⁻¹, 4.5 km/s, 9.8 ps, 3.2%; branch 3 at q = (0, 0, 1/9), ×2, 28 cm⁻¹, 4.7 km/s, 13 ps, 2.9%; branch 2 at q = (1/5, 1/13, 0), ×4, 20 cm⁻¹, 2.5 km/s, 26 ps, 2.8%; branch 2 at q = (1/5, 0, 1/9), ×4, 18 cm⁻¹, 2.2 km/s, 32 ps, 2.5%; branch 3 at q = (1/5, 1/13, 0), ×4, 35 cm⁻¹, 4.1 km/s, 7.6 ps, 2.2%. The modes nearest Γ also stand for the longer waves that the mesh misses, so their shares, and those of the lowest frequencies, depend on the mesh. The four-phonon rates are sampled at random, so the lifetime and share of a mode that is scattered mostly that way can be far off.", "It would be 42% higher without four-phonon scattering, the same with one isotope of each element, and the same by relaxation times, which treat every collision as resisting the flow. Tunnelling between modes gives 23% of it, or 0.24 W/(m K), which is left out of the shares of the heat above. Our own correction for the longest sound waves, which phono3py's mesh samples poorly, gives 11% of the conductivity. In grains of 100 nm, whose walls scatter every phonon, it is 0.85 W/(m K), or 83% as much. That includes 0.24 W/(m K) of tunnelling, which was calculated again with the walls' scattering added to the modes' widths. Of the heat in those grains, tunnelling aside, half is carried below 40 cm⁻¹ and nine tenths below 112, and the lowest three branches carry 62%. With tunnelling, the conductivity within such a grain is 0.73 W/(m K) along a, 1.06 along b and 0.75 along c. Tunnelling isn't calculated again for the mean values without four-phonon scattering and with one isotope of each element, but is held at 0.24 W/(m K).", "By the fitted force constants, the lowest optical mode at Γ is 33 cm⁻¹, moving the atoms mostly along b, with 54% of its kinetic energy on Dy, 28% on Cu and 18% on S; and the lowest mode of the waves that double the cell, at q = (1/2, 0, 0), is 23 cm⁻¹, moving the atoms mostly along b, with 56% of its kinetic energy on Dy, 24% on Cu and 20% on S (10% on S2). Under 40 cm⁻¹ the fit can be off by tens of cm⁻¹, and can hide a weak instability. A mode can be low because its atoms are heavy, so these shares needn't show which atom is held most loosely.", "At 600 K its phonons are strongly damped. Heat then also shifts their frequencies, which is left out, and can change the value by a third or more. The 4f levels of Dy, which scatter phonons and hold heat in a real crystal, are left out.", "A separate calculation of its harmonic spectrum, by frozen waves, found no imaginary mode at its own wavevectors."]}, "run_times": {"this_property": ["Drawing of randomly displaced supercells: 1 s on 4 vCPUs (AMD EPYC).", "Our DFT code, r²SCAN single point, 90 runs: from 13 s (64 atoms, 5 k-points) to 61 s (80 atoms, 16 k-points) on 16 vCPUs (AMD EPYC), summing to 39 min.", "Our DFT code, r²SCAN DFPT permittivity and Born charges with their ground state (16 atoms, 48 k-points, 384-point k-mesh for the field's response in a reduced basis): 3.6 min on 16 vCPUs (AMD EPYC).", "phono3py and FourPhonon, phonon Boltzmann transport with three-phonon scattering and randomly sampled four-phonon processes, after a fit of force constants to given forces (16 atoms, 585 three-phonon q-points): 5.5 min on 16 vCPUs (AMD EPYC).", "Together these used 13 vCPU-hours."]}}